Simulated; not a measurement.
{"formula": "HfZrNi10", "space_group": "Pmmm", "property": "orbital make-up of the electronic states", "method": {"name": "r²SCAN, with Löwdin's projections of the states", "program": "our DFT code", "known_error": "In our tests on 61 crystals, our DFT code and VASP agreed within 0.05 eV on a centre and 1 point on a share nine times in ten, but another choice of orbitals often changes a share by 10 to 60% of itself, and typically moves a centre by 0.1 eV, or by 0.3 for an early metal's d and 0.7 for a metal's p."}, "notes": ["Our DFT code projects the states on free atoms' orbitals, made orthogonal by Löwdin's method, and our own script averages over energy, so counts and shares are approximate.", "A shell's centre is the mean energy of the middle 80% of its filled states, over all its element's atoms, and its marks are the means around their 10% and 90% points. Its count includes its share of the bonds, so a formally empty shell has one too.", "Energies are from the Fermi level, and states are counted down to −12 eV, or −17 for Hf 5d and Zr 4d. A shell may have gaps between its marks, so its centre is a mean and needn't be a level. Weight in a distant band can pull a mark far out, and the centre too.", "Densities of states are of both spins, and are converged to about 5%, except beside narrow peaks and in dips. Those at the Fermi level are averaged over about 0.1 eV, so beside a steep edge they take in its tail.", "The rest of the states lies in shells that aren't named, such as most elements' outer s, or in no orbital, as between the atoms. Most metals' empty p shells aren't projected on, so their neighbours' counts and shares take in part of that weight.", "These states are calculated without spin–orbit coupling, which would split Hf 5d."], "caution": "The crystal's structure or ground state is in some doubt; see the notes after the results.", "values": {"filled_shells": {"Hf 5d": {"electrons_per_atom": 3.0, "centre_eV": -3.01, "lower_mark_eV": -5.3, "upper_mark_eV": -0.8}, "Zr 4d": {"electrons_per_atom": 3.1, "centre_eV": -2.87, "lower_mark_eV": -5.1, "upper_mark_eV": -0.8}, "Ni 3d": {"electrons_per_atom": 8.8, "centre_eV": -2.22, "lower_mark_eV": -4.0, "upper_mark_eV": -0.7}}, "states_at_the_fermi_level_per_eV_per_atom": 0.8, "mean_states_per_eV_per_atom_in_ranges_from_the_fermi_level": {"−1.5 to 0 eV": 1.9, "−0.3 to 0 eV": 0.8, "0 to 0.3 eV": 0.86, "0 to 1.5 eV": 0.73}, "shares_at_the_fermi_level_percent": {"Ni 3d": 77, "Zr 4d": 6, "Hf 5d": 5, "the rest": 12}, "states_at_the_fermi_level_per_eV_per_atom_of_its_element": {"Hf 5d": 0.47, "Zr 4d": 0.56, "Ni 3d": 0.74}}, "structure": {"cell": {"a": 3.91, "b": 4.691, "c": 8.126}, "sites": [["Hf", "1a", 0, 0, 0], ["Zr", "1g", 0, 0.5, 0.5], ["Ni", "1d", 0.5, 0, 0.5], ["Ni", "1f", 0.5, 0.5, 0], ["Ni", "2q", 0, 0, 0.3323], ["Ni", "2r", 0, 0.5, 0.1657], ["Ni", "4v", 0.5, 0.2489, 0.2486]], "relaxed_in": "r²SCAN", "starting_structure": "a calculated one from the Alexandria database"}, "ground_state": {"method": "r²SCAN", "program": "our DFT code", "energy_above_hull_meV_per_atom": 48, "magnetic_order": "ferromagnetic"}, "notes_on_the_results": {"notes": ["Within 1.5 eV of the Fermi level the density of states, per eV and atom and averaged over about 0.1 eV, is highest (3.11) at −1.15 eV. It stays above half of that from −1.58 to −0.53 eV, which reaches beyond those 1.5 eV. Within 1.5 eV of the Fermi level it is lowest (0.50) at the upper end of that range.", "The remaining notes are on the crystal's structure and ground state.", "DFT often gives a metal weak moments that the real one lacks, so this one's may not be real."]}, "run_times": {"this_property": ["Our DFT code, r²SCAN single point with density of states (12 atoms, 360 k-points, 1,904-point k-mesh for the density of states, spin-polarised): 2.2 min on 16 vCPUs (Intel Xeon)."]}}